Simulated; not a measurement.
{"formula": "Mg4CdS5", "space_group": "I-4m2", "property": "Raman spectrum", "method": {"name": "harmonic modes at Γ, from force constants, Born charges and Raman tensors by perturbation theory in r²SCAN, with Placzek's formula for a powder's areas at 532 nm and 300 K, off resonance", "program": "The DFT code, with our own scripts for the modes, their symmetries and their areas", "known_error": "In our tests on 40 insulators, half of 110 measured Raman lines were met within 1.4%, and nine in ten within 7%; the line of largest area was the one that is measured strongest in 8 of 10 crystals (whose spectra we took from memory), and no efficiency was set against a measured one."}, "notes": ["Strongest means of largest area. Widths aren't calculated, and a narrow line may stand taller.", "Only a few kinds of bond are examined in naming a mode's motion, so it may also stretch others.", "Stability away from Γ wasn't calculated.", "The remaining notes are on the crystal's structure and ground state.", "The gap in r²SCAN is typically 20 to 30% too narrow, by our tests."], "structure": {"cell": {"a": 4.037, "c": 28.479}, "sites": [["Mg", "4e", 0, 0, 0.2009], ["Mg", "4e", 0, 0, 0.3974], ["Cd", "2a", 0, 0, 0], ["S", "2c", 0, 0.5, 0.25], ["S", "4f", 0, 0.5, 0.054], ["S", "4f", 0, 0.5, 0.6518]], "relaxed_in": "r²SCAN", "starting_structure": "a calculated one, made by putting other elements into a structure from the Materials Project or the Crystallography Open Database and relaxing it with the learned potential PET-OMat"}, "values": {"lines_allowed_by_symmetry": 18, "strongest_line_cm-1": 56, "strongest_line_percent_of_area": 41, "strongest_line_efficiency_1e-9_per_cm_per_sr": 51, "total_efficiency_1e-9_per_cm_per_sr": 120, "lines": [{"frequency_cm-1": 56, "symmetry": "E", "area_percent_of_strongest": 100, "kinetic_energy_and_motion": "Cd 51%, S 30%, Mg 19%"}, {"frequency_cm-1": 81, "symmetry": "E", "area_percent_of_strongest": 27, "kinetic_energy_and_motion": "S 54%, Mg 45%"}, {"frequency_cm-1": 106, "symmetry": "E", "area_percent_of_strongest": 31, "kinetic_energy_and_motion": "S 50%, Mg 45%"}, {"frequency_cm-1": 108, "symmetry": "B2", "area_percent_of_strongest": "<1", "kinetic_energy_and_motion": "Cd 42%, S 37%, Mg 21%"}, {"frequency_cm-1": 127, "symmetry": "E", "area_percent_of_strongest": 4, "kinetic_energy_and_motion": "S 51%, Mg 49%"}, {"frequency_cm-1": 140, "symmetry": "A1", "area_percent_of_strongest": 24, "kinetic_energy_and_motion": "S 59%, Mg 41%"}, {"frequency_cm-1": 217, "symmetry": "B2", "area_percent_of_strongest": "<1", "kinetic_energy_and_motion": "S 52%, Mg 29%, Cd 19%"}, {"frequency_cm-1": 251, "symmetry": "E", "area_percent_of_strongest": "<1", "kinetic_energy_and_motion": "S 85%; stretches Cd–S"}, {"frequency_cm-1": 261, "symmetry": "A1", "area_percent_of_strongest": 20, "kinetic_energy_and_motion": "S 73%, Mg 27%"}, {"frequency_cm-1": 286, "symmetry": "B2", "area_percent_of_strongest": "<1", "kinetic_energy_and_motion": "S 89%"}, {"frequency_cm-1": 330, "symmetry": "E", "area_percent_of_strongest": 2, "kinetic_energy_and_motion": "Mg 51%, S 49%; stretches Mg–S"}, {"frequency_cm-1": 331, "symmetry": "E", "area_percent_of_strongest": "<1", "kinetic_energy_and_motion": "Mg 53%, S 47%; stretches Mg–S"}, {"frequency_cm-1": 333, "symmetry": "E", "area_percent_of_strongest": 21, "kinetic_energy_and_motion": "Mg 55%, S 45%; stretches Mg–S"}, {"frequency_cm-1": 338, "symmetry": "B2", "area_percent_of_strongest": 5, "kinetic_energy_and_motion": "Mg 59%, S 40%; stretches Mg–S"}, {"frequency_cm-1": 341, "symmetry": "E", "area_percent_of_strongest": 1, "kinetic_energy_and_motion": "Mg 55%, S 45%; stretches Mg–S"}, {"frequency_cm-1": 362, "symmetry": "A1", "area_percent_of_strongest": 2, "kinetic_energy_and_motion": "Mg 73%, S 27%; stretches Mg–S"}, {"frequency_cm-1": 393, "symmetry": "B2", "area_percent_of_strongest": "<1", "kinetic_energy_and_motion": "Mg 61%, S 39%; stretches Mg–S"}, {"frequency_cm-1": 409, "symmetry": "A1", "area_percent_of_strongest": 2, "kinetic_energy_and_motion": "Mg 59%, S 41%; stretches Mg–S"}], "optical_modes_by_where_symmetry_allows_them": {"Raman": "4A1", "Raman and infrared": "5B2 + 9E"}, "mean_electronic_permittivity": 4.05}, "ground_state": {"method": "r²SCAN", "program": "dft", "energy_above_hull_meV_per_atom": 27, "magnetic_order": "none"}, "notes_on_the_results": {"notes": ["Polar modes are given at their transverse frequencies, with only the Raman area that is scattered within about 15 cm⁻¹ of those. Their longitudinal and oblique waves scatter at other frequencies, up to 422 cm⁻¹, and are left out of the lines, the total and the shares.", "The remaining notes are on the crystal's structure and ground state.", "Another structure of this formula, one from Alexandria in space group P3m1, lies 6 meV per atom below the crystal."]}, "run_times": {"this_property": ["r²SCAN DFPT Γ-point phonons, permittivity and Born charges with their ground state (10 atoms, 49 k-points, further k-points of its own for the field's response): 24 s on 16 vCPUs (AMD EPYC).", "r²SCAN DFPT Raman tensors and χ⁽²⁾ with their ground state (10 atoms, 4×4×4 k-mesh, 6×6×6 k-mesh for the density and further k-points of its own for the field's response): 79 s on 16 vCPUs (AMD EPYC).", "Together these used 27 vCPU-minutes."]}}